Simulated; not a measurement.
{"formula": "Mg2TiSnO6", "space_group": "R3", "property": "Seebeck coefficient against doping and temperature", "of": {"carriers": "holes"}, "method": {"name": "Boltzmann equation at a constant relaxation time, on r²SCAN's bands with spin–orbit coupling", "program": "The DFT code and BoltzTraP2 26.3.1", "known_error": "In our only tests with gaps over 1 eV in r²SCAN, on three oxides and TiCoSb, whose gaps reach 2.2 eV, it fell short of all 14 measured coefficients, typically by a third."}, "notes": ["BoltzTraP2 interpolated the bands from 244 k-points that symmetry leaves distinct, and misses further points near the edges by about 3 meV.", "Each mass is that of one parabolic band with as many holes and the same conductivity or Seebeck coefficient.", "The values without an axis are for grains of all orientations side by side.", "While one sign of carrier conducts, the coefficient depends on how the relaxation time changes with energy, and not on its length. The second set of values has scattering in proportion to the density of states, which in doped crystals missed measurements by more, nearly always falling short, and sometimes had the wrong sign.", "Doping only moves the Fermi level in the static crystal's bands, which is crude at 10²¹ per cm³. Phonon drag and polarons are left out, and whether the crystal can be so doped or so heated isn't calculated.", "The remaining notes are on the crystal's structure and ground state.", "In a wide-gap oxide of Ti, V, Nb, Ta, Mo or W, the gap in r²SCAN is typically 0 to 15% below the measured edge of absorption, by our tests."], "caution": "Some of these results are doubtful; see the notes after them.", "structure": {"cell": {"a": 5.155, "c": 13.848}, "sites": [["Mg", "3a", 0, 0, 0], ["Mg", "3a", 0, 0, 0.4967], ["Ti", "3a", 0, 0, 0.209], ["Sn", "3a", 0, 0, 0.7086], ["O", "9b", 0.0378, 0.3447, 0.2716], ["O", "9b", 0.042, 0.6754, 0.7741]], "relaxed_in": "r²SCAN", "starting_structure": "a calculated one from the Alexandria database"}, "values": {"net_doping_per_cm3": [1e+18, 1e+19, 1e+20, 1e+21], "seebeck_coefficient_microvolt_per_K": {"300 K": [811, 613, 415, 222], "600 K": [879, 680, 482, 284], "900 K": [910, 712, 513, 315]}, "seebeck_coefficient_with_scattering_by_density_of_states_microvolt_per_K": {"300 K": [725, 528, 334, 165], "600 K": [838, 640, 442, 250], "900 K": [889, 691, 493, 297]}, "seebeck_coefficient_by_axis_microvolt_per_K": {"a": {"300 K": [805, 607, 409, 216], "600 K": [870, 671, 473, 275], "900 K": [899, 701, 502, 304]}, "c": {"300 K": [836, 637, 440, 246], "600 K": [908, 709, 511, 313], "900 K": [938, 740, 541, 343]}}, "conductivity_over_relaxation_time_1e18_per_ohm_m_s": {"300 K": [0.0063, 0.063, 0.63, 6.0], "600 K": [0.0049, 0.049, 0.48, 4.7], "900 K": [0.004, 0.04, 0.4, 3.9]}, "conductivity_over_relaxation_time_by_axis_1e18_per_ohm_m_s": {"a": {"300 K": [0.0077, 0.077, 0.76, 7.2], "600 K": [0.0056, 0.055, 0.55, 5.4], "900 K": [0.0043, 0.043, 0.43, 4.2]}, "c": {"300 K": [0.0036, 0.036, 0.36, 3.6], "600 K": [0.0035, 0.035, 0.35, 3.5], "900 K": [0.0032, 0.033, 0.33, 3.2]}}, "fermi_level_below_the_valence_band_top_eV": {"300 K": [-0.17, -0.11, -0.05, 0.01], "600 K": [-0.41, -0.29, -0.17, -0.05], "900 K": [-0.67, -0.49, -0.31, -0.13]}, "conductivity_mass_in_electron_masses": {"300 K": [4.5, 4.5, 4.5, 4.7], "600 K": [5.8, 5.8, 5.8, 6.0], "900 K": [7.1, 7.1, 7.1, 7.3]}, "seebeck_mass_in_electron_masses": {"300 K": [12, 12, 12, 12], "600 K": [9.9, 9.9, 9.8, 9.7], "900 K": [8.4, 8.4, 8.4, 8.2]}, "highest_power_factor_over_relaxation_time_1e10_W_per_m_K2_s": {"300 K": 30, "600 K": 38, "900 K": 38}, "doping_at_that_power_factor_per_cm3": {"300 K": 1e+21, "600 K": 1e+21, "900 K": 1e+21}, "seebeck_coefficient_at_that_power_factor_microvolt_per_K": {"300 K": 222, "600 K": 284, "900 K": 315}, "gap_of_these_bands_eV": 3.69}, "ground_state": {"method": "r²SCAN", "program": "dft", "energy_above_hull_meV_per_atom": 30, "magnetic_order": "none"}, "notes_on_the_results": {"notes": ["The bands have a gap of 3.69 eV, against a gap of 3.70 eV without spin–orbit coupling.", "Within 0.3 eV of their top, the valence bands have maxima at the zone-boundary point k = (0, 0, 1.5) (one valley, shared by 2 bands), at Γ (one valley, 0.12 eV lower), at a point near k = (0, 0, 0.5) (2 valleys, 0.19 eV lower) and at a point near k = (0, 0, 0.21) (2 valleys, 0.24 eV lower). Here k is in the reciprocal axes of the conventional cell. Valleys with a barrier of under 15 meV between them count as one.", "The highest power factor is sought among the dopings of 10¹⁷ to 10²¹ per cm³ that give the coefficient the carriers' own sign, and leave the Fermi level within 0.5 eV of the gap. At 300, 600 and 900 K it is still rising at one of those limits."]}, "run_times": {"this_property": ["r²SCAN+SOC single point with band energies, 2 runs (10 atoms, 98 k-points): 16 s (bands at 60 k-points) and 29 s (bands at 224 k-points) on 16 vCPUs (Intel Xeon).", "BoltzTraP2, band interpolation and Boltzmann transport (10 atoms, 22 bands, 244 irreducible k-points): 14 s on 4 vCPUs (AMD EPYC).", "BoltzTraP2, band interpolation and search for valleys (10 atoms, 22 bands, 244 irreducible k-points): 4 s on 4 vCPUs (AMD EPYC).", "Together these used 13 vCPU-minutes."]}}